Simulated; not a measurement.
{"series": "Reductive elimination of H–NH2 from MH(NH2), in the gas", "what_changes": "the central atom, M", "about": "These values are gathered from the members' own records, and the series may have further members that aren't given here. A pair of members is compared in the methods that have both. The methods disagree on it if two put it in opposite orders, each by more than any stated margin, and it's otherwise too close to tell if one is within that margin. Signs are counted likewise. A percentage is null where the mean size is within the margin. Agreement between methods doesn't show that they're right.", "quantities": [{"quantity": "the reaction's enthalpy at 298 K, in kJ/mol", "methods_and_checks": ["Single points, in Gaussian bases, on PBE0-D3(BJ) structures, with shared vibrational and spin–orbit terms. CCSD(T) is in a triple-zeta basis, with MP2's correction to quadruple zeta. A member may never have been made. The check that follows covers only the members that are marked as within it. On 16 measured enthalpies of reductive elimination (of H2, CH4, SiH4 or a halogen, mostly from groups 13 and 14), ωB97M-V is off by a mean of 11 kJ/mol (3.7%), and passes the marks that were set beforehand."], "members": [{"member": "ZnH(NH2)", "note": "In ωB97M-V, the saddle is a mixture of spins (⟨S²⟩ is 0.15, against 0.00 for a pure singlet), and its energy isn't corrected for that.", "ωB97M-V": 2.0, "PBE0-D3(BJ)": 0.8, "r²SCAN-D4": 20.6, "ωB97M(2)": 6.0, "CCSD(T)": 9.7}, {"member": "SeH(NH2)", "ωB97M-V": 97.6, "PBE0-D3(BJ)": 109.1, "r²SCAN-D4": 108.9, "ωB97M(2)": 104.9, "CCSD(T)": 96.3}], "agreement": {"margin": 4.0, "all methods": {"on_each_member's_sign": {"agree": 1, "disagree": 0, "too_close_to_tell": 1}, "on_each_pair's_order": {"agree": 1, "disagree": 0}}, "PBE0-D3(BJ) against ωB97M-V": {"on_each_member's_sign": {"agree": 1, "disagree": 0, "too_close_to_tell": 1}, "on_each_pair's_order": {"agree": 1, "disagree": 0}, "mean_difference": 5.15, "mean_absolute_difference_as_percent_of_the_mean_size": 12.8, "mean_absolute_difference_in_changes_between_members_as_percent_of_their_mean_size": 13.3}, "r²SCAN-D4 against ωB97M-V": {"on_each_member's_sign": {"agree": 1, "disagree": 0, "too_close_to_tell": 1}, "on_each_pair's_order": {"agree": 1, "disagree": 0}, "mean_difference": 15.0, "mean_absolute_difference_as_percent_of_the_mean_size": 30.0, "mean_absolute_difference_in_changes_between_members_as_percent_of_their_mean_size": 7.6}, "ωB97M(2) against ωB97M-V": {"on_each_member's_sign": {"agree": 1, "disagree": 0, "too_close_to_tell": 1}, "on_each_pair's_order": {"agree": 1, "disagree": 0}, "mean_difference": 5.65, "mean_absolute_difference_as_percent_of_the_mean_size": 11.3, "mean_absolute_difference_in_changes_between_members_as_percent_of_their_mean_size": 3.5}, "CCSD(T) against ωB97M-V": {"on_each_member's_sign": {"agree": 1, "disagree": 0, "too_close_to_tell": 1}, "on_each_pair's_order": {"agree": 1, "disagree": 0}, "mean_difference": 3.2, "mean_absolute_difference_as_percent_of_the_mean_size": 9.0, "mean_absolute_difference_in_changes_between_members_as_percent_of_their_mean_size": 9.4}}}, {"quantity": "the saddle point's enthalpy over the separate reactants at 298 K, in kJ/mol", "methods_and_checks": ["Single points, in Gaussian bases, on PBE0-D3(BJ) structures, with shared vibrational and spin–orbit terms. CCSD(T) is in a triple-zeta basis, with MP2's correction to quadruple zeta. A member may never have been made. The check that follows covers only the members that are marked as within it. A check on 9 measured activation energies (of β-hydride elimination from alkyls of B, Al and Ga, and of the decay of SiH4, Si2H6 and GeH4) missed its marks, as only 5 gave a saddle in PBE0. With ωB97M-V added for such saddles, 9 of the same cases give one, and ωB97M-V is off by a mean of 10 kJ/mol (6.3%), and most on Si2H6, whose saddle lies under its products. Its changes between like molecules are 83% off, and too few are clear for a verdict."], "members": [{"member": "ZnH(NH2)", "note": "In ωB97M-V, the saddle is a mixture of spins (⟨S²⟩ is 0.15, against 0.00 for a pure singlet), and its energy isn't corrected for that.", "ωB97M-V": 281.7, "PBE0-D3(BJ)": 261.8, "r²SCAN-D4": 254.1, "ωB97M(2)": 285.0, "CCSD(T)": 262.7}, {"member": "SeH(NH2)", "note": "The saddle is a singlet, and leads to products of that spin or to their complex. Reaching the triplet product needs a change of spin, and a saddle in that spin may lie lower.", "ωB97M-V": 157.7, "PBE0-D3(BJ)": 150.9, "r²SCAN-D4": 145.9, "ωB97M(2)": 157.6, "CCSD(T)": 153.8}], "agreement": {"margin": 4.0, "all methods": {"on_each_member's_sign": {"agree": 2, "disagree": 0}, "on_each_pair's_order": {"agree": 1, "disagree": 0}}, "PBE0-D3(BJ) against ωB97M-V": {"on_each_member's_sign": {"agree": 2, "disagree": 0}, "on_each_pair's_order": {"agree": 1, "disagree": 0}, "mean_difference": -13.3, "mean_absolute_difference_as_percent_of_the_mean_size": 6.1, "mean_absolute_difference_in_changes_between_members_as_percent_of_their_mean_size": 10.6}, "r²SCAN-D4 against ωB97M-V": {"on_each_member's_sign": {"agree": 2, "disagree": 0}, "on_each_pair's_order": {"agree": 1, "disagree": 0}, "mean_difference": -19.7, "mean_absolute_difference_as_percent_of_the_mean_size": 9.0, "mean_absolute_difference_in_changes_between_members_as_percent_of_their_mean_size": 12.7}, "ωB97M(2) against ωB97M-V": {"on_each_member's_sign": {"agree": 2, "disagree": 0}, "on_each_pair's_order": {"agree": 1, "disagree": 0}, "mean_difference": 1.6, "mean_absolute_difference_as_percent_of_the_mean_size": 0.8, "mean_absolute_difference_in_changes_between_members_as_percent_of_their_mean_size": 2.7}, "CCSD(T) against ωB97M-V": {"on_each_member's_sign": {"agree": 2, "disagree": 0}, "on_each_pair's_order": {"agree": 1, "disagree": 0}, "mean_difference": -11.4, "mean_absolute_difference_as_percent_of_the_mean_size": 5.2, "mean_absolute_difference_in_changes_between_members_as_percent_of_their_mean_size": 12.2}}}]}